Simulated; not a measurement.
{"step": "Ni(tmeda)Cl2* + Si* → Ni(tmeda)Cl* + SiCl*", "abbreviations": {"tmeda": "tetramethylethylenediamine, C6H16N2"}, "face": "Ni(111)", "about": "Part of a network of reactions for the thermal atomic layer deposition of Ni on itself. The slab was cut from the crystal at rev-vdW-DF2's lattice (a = 3.497 Å), and is 6.1 Å thick, with its lowest 50% of atoms held. It's a magnet in rev-vdW-DF2, with up to 0.7 μB on an atom, and the learned potentials that proposed its structures take no spin. In rev-vdW-DF2's tests of this slab with Cl, CO and an adatom, a finer k-mesh than the energies' moved an energy of adsorption by up to 0.01 eV (0.8%), a wider cell (where the site was the same) by 0.007 eV (0.4%), and more held layers by 0.01 eV (0.6%), where the percentages are of those energies' mean size. r²SCAN+rVV10 makes the clean slab a stronger magnet than rev-vdW-DF2 does (0.81 μB an atom against 0.65), and can stand apart on it: counted from CH₄ and H₂, it puts a C atom 0.48 eV higher, against at most 0.13 on the pure metals without spin.", "method": "Plane-wave PAW DFT in our DFT code. rev-vdW-DF2 made the structures and vibrations, from starts that learned potentials proposed, and r²SCAN+rVV10, optB88-vdW and RPBE are single points on those structures. optB88-vdW is close kin to rev-vdW-DF2, so their agreement shows little, and RPBE has no dispersion, so it binds large fragments too weakly. A star marks what is adsorbed. Each fragment is alone in its cell on a clean face, where a film that grows is crowded and rough. Energies are electronic, with no zero-point energy unless they say so. The slab is Ni100, with its lowest 50 atoms held, in a cell of 1.32 nm² by 25 Å, with a dipole correction. Its k-mesh is 2×2 shifted for structures and 2×2 shifted for energies, which are extrapolated from a Gaussian smearing of 0.2 eV. Each energy had a search for lower electronic states. rev-vdW-DF2's also tested for a magnet, and the other methods have spin only where it found one. Wavenumbers are with the slab held still, so by the reduced mass the stretch of a bond to one of its atoms is too low, by up to about half where that atom is much the lighter. Reactants and products are each at their lowest found, and apart, from runs that aren't among those timed here. For a metal complex that any cycle doses, a whole silane, H2, O2, O3 and N2O, that is only among the forms in which it lands from the gas. Atoms count as bonded within 1.22 times the sum of their covalent radii plus 0.1 Å, and hollows of different stacking aren't told apart.", "search": "The learned potential PET-MAD began 36 scans and 80 guesses with the bonds half made, and refined the lowest. Another learned potential climbed from 32 copies of the lowest tops. DFT tried 1 of the lowest paths, and a lower one may exist. Moves between sites and conformers are taken to be faster than the step. One calculator jumped between all these structures, which is the likely cause of any warning on its trajectory's energy.", "known_errors": ["Against 15 barriers of small molecules on Ru, Rh, Ir and NiAl, derived from measurements (three are those of functionals that match molecular beams, one of them RPBE), the mean absolute error was 0.41 eV (46% of the mean size) in rev-vdW-DF2, 0.50 (55%) in r²SCAN+rVV10, 0.35 (39%) in optB88-vdW and 0.16 (18%) in RPBE. On average rev-vdW-DF2 put the 7 from the gas 0.56 eV (77%) too low, the 5 splittings on the surface 0.29 eV (31%) too low and the 3 recombinations 0.28 eV (22%) too high. In rev-vdW-DF2, 29 differences between them of over 0.2 eV (0.87 on average) were 58% off, and 86% had the right sign. So rev-vdW-DF2 missed our pass mark (0.2 eV and 25%, with differences under 50% off and 85% right in sign). RPBE met it. Trends between faces are barely tested. No measured case had a halogen, a precursor or a large ligand, or was on Mo or a silicide.", "In all 26 whole reactions that were checked against tabulated enthalpies (of metal halides, carbonyls and RuO₄), all four methods put the way from the gaseous precursor to the film too far uphill, by a mean 1.6 to 1.9 eV a molecule (47% to 57% of the mean size). Their spread doesn't show this error, and how it's shared among the steps is unknown.", "A random 162 steps were searched again on PET-MAD alone, about three times as hard and from another seed. In rev-vdW-DF2 its top was over 0.1 eV lower (about 14% of a typical barrier) in 24, and that much higher in 11. Only 10 of the lower ones were converged saddles that lead to the products, and those were at most 0.5 eV lower.", "As a test of the program alone, VASP made r²SCAN+rVV10 single points on the same structures for 1099 steps of smaller fragments without spin. Its barriers differed from our DFT code's by a mean 0.004 eV (0.6% of their mean size), and by at most 0.03."], "outcome": "On the lowest proposed path DFT couldn't converge this step's saddle, so the barrier is only an estimate, which may be too high or too low. The top is no stationary point: DFT relaxed it with its reacting coordinates held where PET-MAD's path was highest, and with springs on any other bond within the adsorbate that was about to part. ", "reaction_energy_eV": {"rev-vdW-DF2": -1.14, "r²SCAN+rVV10": -0.93, "optB88-vdW": -1.11, "RPBE": -1.35, "range": "0.42 eV, 37% of their mean size (0.21 eV without RPBE)", "signs": "agree"}, "in_rev-vdW-DF2": {"apart": {"Ni(tmeda)Cl2*": "Ni to 1 Ni; Cl to 1 Ni; Cl to 2 Ni", "Si*": "Si to 3 Ni", "Ni(tmeda)Cl*": "Ni to 3 Ni; Cl to 1 Ni", "SiCl*": "Si to 3 Ni"}, "at_the_top": {"bonds_to_the_slab_Å": {"Ni1–Ni(s)": [2.52, 2.77], "Cl26–Ni(s)": [2.26, 2.31, 2.4], "Cl27–Ni(s)": [2.28, 2.34, 2.52], "Si28–Ni(s)": [2.19, 2.2, 2.28]}, "own_bonds_Å": {"Ni1–N6": 2.16, "C2–N6": 1.48, "N6–C7": 1.47, "N6–C11": 1.48, "C11–C14": 1.51, "Ni1–N17": 2.2, "C14–N17": 1.49, "N17–C18": 1.48, "N17–C22": 1.48, "Ni1–Cl26": 2.52, "Ni1–Cl27": 2.47}, "bader_charge_e": 0.17, "bader_charges_e": {"Ni1": 0.57, "C2": 0.3, "N6": -0.94, "C7": 0.28, "C11": 0.31, "C14": 0.31, "N17": -0.93, "C18": 0.28, "C22": 0.31, "Cl26": -0.5, "Cl27": -0.52, "Si28": 0.46}, "work_function_eV": {"clean": 5.34, "with_it": 3.44}, "d_band_centre_of_the_bonded_atoms_when_clean_eV": -1.46, "moment_of_the_cell_μB": {"clean": 64.57, "with_it": 63.76}, "largest_move_of_a_slab_atom_Å": 0.11, "structure_Å": "Ni1 0.00 0.00 2.34; C2 -0.99 1.63 4.68; H3 -0.02 1.29 5.05; H4 -1.69 1.74 5.53; H5 -0.85 2.61 4.22; N6 -1.55 0.70 3.67; C7 -2.73 1.34 3.07; H8 -2.44 2.28 2.57; H9 -3.18 0.67 2.32; H10 -3.49 1.57 3.84; C11 -1.99 -0.57 4.30; H12 -2.76 -0.36 5.07; H13 -2.46 -1.18 3.51; C14 -0.82 -1.28 4.92; H15 -1.14 -2.23 5.37; H16 -0.40 -0.67 5.73; N17 0.26 -1.52 3.92; C18 0.05 -2.83 3.28; H19 0.82 -2.99 2.51; H20 0.12 -3.64 4.04; H21 -0.93 -2.87 2.79; C22 1.56 -1.52 4.62; H23 2.35 -1.82 3.93; H24 1.53 -2.24 5.46; H25 1.78 -0.52 5.01; Cl26 0.22 2.45 1.81; Cl27 2.43 -0.17 1.91; Si28 6.11 0.24 1.70; Ni(s) 0.03 0.99 0.03; Ni(s) -1.17 -1.13 0.09; Ni(s) -1.20 3.19 0.02; Ni(s) 1.37 3.21 0.01; Ni(s) 1.29 -1.15 0.11; Ni(s) 3.81 -1.16 0.05; Ni(s) 2.60 1.04 -0.01; Ni(s) 6.27 -1.18 0.02; Ni(s) 5.02 1.06 -0.02; Ni(s) 7.48 1.01 0.06"}}, "notes": ["Ni(tmeda)Cl2* is taken as it lands from the gas, with no full bond from its Ni to the slab. A form with one may be much lower, and may be the one in which it lands on another face.", "Whatever has over nine atoms other than H is in a wider cell than the rest. Each energy is taken against its own cell's clean slab.", "In rev-vdW-DF2, r²SCAN+rVV10, optB88-vdW the top lies below the reactants or the products, so the barrier is only the rise to the higher of those."], "run_times": ["a search for a fragment's poses with the learned potential PET-MAD (127 atoms): 1,421 s on 16 vCPUs (Intel Xeon).", "a search for a step's saddles with the learned potential PET-MAD (128 atoms): 7,835 s on 16 vCPUs (Intel Xeon).", "rev-vdW-DF2 search for a saddle and its ends in our DFT code, with the learned potential PET-MAD choosing the steps (128 atoms): 7,770 s on 16 vCPUs (Intel Xeon).", "rev-vdW-DF2 relaxation of a slab in our DFT code (100 atoms): 535 s on 16 vCPUs (Intel Xeon).", "rev-vdW-DF2 single point on a slab in our DFT code, with a search for lower electronic states, 3 runs (100 to 128 atoms): 339 to 577 s each on 16 vCPUs (AMD EPYC, Intel Xeon).", "r²SCAN+rVV10 single point on a slab in our DFT code, with a search for lower electronic states, 2 runs (100 to 128 atoms): 732 to 739 s each on 16 vCPUs (AMD EPYC, Intel Xeon).", "optB88-vdW single point on a slab in our DFT code, with a search for lower electronic states, 2 runs (100 to 128 atoms): 473 to 526 s each on 16 vCPUs (AMD EPYC, Intel Xeon).", "RPBE single point on a slab in our DFT code, with a search for lower electronic states, 2 runs (100 to 128 atoms): 389 to 425 s each on 16 vCPUs (AMD EPYC, Intel Xeon).", "searches for saddles and their ends with a learned potential, and not DFT (128 atoms): 21 s on one shared H100.", "rev-vdW-DF2 force constants of an adsorbate by finite differences in our DFT code, 5 runs (128 atoms): 1,585 to 2,662 s each on 16 vCPUs (AMD EPYC, Intel Xeon)."]}